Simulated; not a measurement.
{"formula": "Hf2ZrCo2Pd2As4", "space_group": "Pm", "property": "magnetic moments under pressure", "method": {"name": "r²SCAN, from cells of slightly less and more volume with the shape and atoms relaxed, at 0 K", "program": "dft", "known_error": "In our tests of r²SCAN on three strongly magnetic metals, the net moment's fall with pressure was within 12% of the measured one in two of them, but three times too small in YFe₂, and in 29 crystals whose d ln m/d ln V was 1 or more, another meta-GGA found no magnetic order in half, and typically differed by a factor of two in the rest."}, "notes": ["The values leave out spin–orbit coupling.", "The remaining notes are on the crystal's structure and ground state.", "r²SCAN puts the magnetic metals Cr, Fe and Co too low in energy beside many of their compounds, so one that has been made can seem unstable, most of all where that element is among its competing phases.", "r²SCAN can give a metal moments that are too large, or that the real one lacks, and can choose the wrong order."], "caution": "The crystal's structure or ground state is in some doubt; see the notes after the results.", "values": {"log_moment_slope_with_log_volume": 2.77, "hydrostatic_bulk_modulus_GPa": 141}, "structure": {"cell": {"a": 6.495, "b": 3.898, "c": 7.332, "beta": 92.15}, "sites": [["Hf", "1a", 0, 0, 0], ["Hf", "1b", 0.4549, 0.5, 0.5256], ["Zr", "1a", 0.5106, 0, 0.1389], ["Co", "1a", 0.6081, 0, 0.7755], ["Co", "1b", 0.3486, 0.5, 0.8839], ["Pd", "1a", 0.1268, 0, 0.3935], ["Pd", "1b", 0.8242, 0.5, 0.2641], ["As", "1a", 0.2426, 0, 0.7198], ["As", "1a", 0.7379, 0, 0.4775], ["As", "1b", 0.2262, 0.5, 0.188], ["As", "1b", 0.7183, 0.5, 0.9156]], "relaxed_in": "r²SCAN", "starting_structure": "a calculated one from the Open Quantum Materials Database"}, "ground_state": {"method": "r²SCAN", "program": "dft", "energy_above_hull_meV_per_atom": 44, "magnetic_order": "antiferromagnetic", "kind_of_order_is_decided_in_this_method": false}, "notes_on_the_results": {"notes": ["With 2% less and more volume (steps of 0.02 in ln V), and the shape and atoms relaxed, in the same magnetic order, the pressure changes by +2.96 and −2.68 GPa, which is a bulk modulus of 141 GPa. Each 1% of volume changes a by 0.43%, b by 0.30% and c by 0.27%, and the angles too.", "The integral of the spin density's size, which is 0.23 μB per atom, changes by −5.65% when squeezed and by +5.45% when stretched, so d ln m/d ln V is 2.77.", "The remaining notes are on the crystal's structure and ground state.", "The magnetic order is undecided, since the lowest states are too close to rank with confidence."]}, "run_times": {"this_property": ["r²SCAN relaxation in a fixed cell, 7 runs (22 atoms, 264 k-points, spin-polarised): from 2.8 min (2 steps) to 8.4 min (5 steps) on 16 vCPUs (Intel Xeon), summing to 41 min."]}}